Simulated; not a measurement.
{"formula": "Mg3Sn2O7", "space_group": "Cmc2_1", "property": "Raman spectrum", "method": {"name": "harmonic modes at Γ, from force constants, Born charges and Raman tensors by perturbation theory in r²SCAN, with Placzek's formula for a powder's areas at 532 nm and 300 K, off resonance", "program": "The DFT code, with our own scripts for the modes, their symmetries and their areas", "known_error": "In our tests on 40 insulators, half of 110 measured Raman lines were met within 1.4%, and nine in ten within 7%; none of those crystals had an imaginary mode at Γ."}, "notes": ["Strongest means of largest area. Widths aren't calculated, and a narrow line may stand taller.", "A mode whose frequency is imaginary or zero has no Raman strength.", "Only a few kinds of bond are examined in naming a mode's motion, so it may also stretch others.", "A negative frequency is an imaginary one.", "The values leave out spin–orbit coupling.", "The remaining notes are on the crystal's structure and ground state.", "The gap in r²SCAN is typically 20 to 30% too narrow, by our tests."], "caution": "Some of these results are doubtful; see the notes after them.", "values": {"lines_allowed_by_symmetry": 69, "strongest_line_cm-1": null, "strongest_line_percent_of_area": null, "strongest_line_efficiency_1e-9_per_cm_per_sr": null, "total_efficiency_1e-9_per_cm_per_sr": null, "lines": [{"frequency_cm-1": -88, "symmetry": "B1", "area_percent_of_strongest": null, "kinetic_energy_and_motion": "O 67%, Mg 19%"}, {"frequency_cm-1": 88, "symmetry": "A1", "area_percent_of_strongest": null, "kinetic_energy_and_motion": "O 40%, Sn 31%, Mg 29%"}, {"frequency_cm-1": 93, "symmetry": "A2", "area_percent_of_strongest": null, "kinetic_energy_and_motion": "O 53%, Sn 46%"}, {"frequency_cm-1": 127, "symmetry": "A2", "area_percent_of_strongest": null, "kinetic_energy_and_motion": "O 45%, Mg 34%, Sn 21%"}, {"frequency_cm-1": 135, "symmetry": "B1", "area_percent_of_strongest": null, "kinetic_energy_and_motion": "Sn 67%, O 18%, Mg 15%"}, {"frequency_cm-1": 162, "symmetry": "A1", "area_percent_of_strongest": null, "kinetic_energy_and_motion": "O 50%, Mg 44%"}, {"frequency_cm-1": 163, "symmetry": "A2", "area_percent_of_strongest": null, "kinetic_energy_and_motion": "Sn 70%, Mg 17%"}, {"frequency_cm-1": 164, "symmetry": "B2", "area_percent_of_strongest": null, "kinetic_energy_and_motion": "O 61%, Mg 28%"}, {"frequency_cm-1": 165, "symmetry": "A2", "area_percent_of_strongest": null, "kinetic_energy_and_motion": "O 50%, Sn 34%, Mg 15%"}, {"frequency_cm-1": 184, "symmetry": "A1", "area_percent_of_strongest": null, "kinetic_energy_and_motion": "Sn 69%, O 22%"}, {"frequency_cm-1": 184, "symmetry": "B2", "area_percent_of_strongest": null, "kinetic_energy_and_motion": "Sn 59%, O 21%, Mg 20%"}, {"frequency_cm-1": 193, "symmetry": "B2", "area_percent_of_strongest": null, "kinetic_energy_and_motion": "Sn 60%, Mg 20%, O 20%"}, {"frequency_cm-1": 199, "symmetry": "B1", "area_percent_of_strongest": null, "kinetic_energy_and_motion": "O 53%, Sn 29%, Mg 18%"}, {"frequency_cm-1": 205, "symmetry": "A2", "area_percent_of_strongest": null, "kinetic_energy_and_motion": "Sn 57%, Mg 29%"}, {"frequency_cm-1": 212, "symmetry": "B2", "area_percent_of_strongest": null, "kinetic_energy_and_motion": "Mg 50%, O 33%, Sn 17%"}, {"frequency_cm-1": 217, "symmetry": "A1", "area_percent_of_strongest": null, "kinetic_energy_and_motion": "O 42%, Mg 40%, Sn 18%"}, {"frequency_cm-1": 231, "symmetry": "A1", "area_percent_of_strongest": null, "kinetic_energy_and_motion": "Mg 42%, O 34%, Sn 24%"}, {"frequency_cm-1": 234, "symmetry": "B1", "area_percent_of_strongest": null, "kinetic_energy_and_motion": "Sn 55%, O 37%"}, {"frequency_cm-1": 250, "symmetry": "B2", "area_percent_of_strongest": null, "kinetic_energy_and_motion": "Mg 49%, O 33%, Sn 19%"}, {"frequency_cm-1": 259, "symmetry": "A2", "area_percent_of_strongest": null, "kinetic_energy_and_motion": "Mg 77%"}, {"frequency_cm-1": 274, "symmetry": "B1", "area_percent_of_strongest": null, "kinetic_energy_and_motion": "Mg 51%, O 34%, Sn 15%"}, {"frequency_cm-1": 280, "symmetry": "B1", "area_percent_of_strongest": null, "kinetic_energy_and_motion": "Mg 65%, O 33%"}, {"frequency_cm-1": 282, "symmetry": "A1", "area_percent_of_strongest": null, "kinetic_energy_and_motion": "O 39%, Mg 35%, Sn 26%"}, {"frequency_cm-1": 283, "symmetry": "B2", "area_percent_of_strongest": null, "kinetic_energy_and_motion": "Mg 45%, Sn 34%, O 21%"}, {"frequency_cm-1": 309, "symmetry": "A1", "area_percent_of_strongest": null, "kinetic_energy_and_motion": "Mg 63%, O 30%"}, {"frequency_cm-1": 316, "symmetry": "A2", "area_percent_of_strongest": null, "kinetic_energy_and_motion": "Mg 66%, O 19%, Sn 15%"}, {"frequency_cm-1": 321, "symmetry": "B1", "area_percent_of_strongest": null, "kinetic_energy_and_motion": "Mg 53%, O 28%, Sn 19%"}, {"frequency_cm-1": 322, "symmetry": "B2", "area_percent_of_strongest": null, "kinetic_energy_and_motion": "Mg 51%, O 44%"}, {"frequency_cm-1": 336, "symmetry": "A2", "area_percent_of_strongest": null, "kinetic_energy_and_motion": "Mg 65%, Sn 22%"}, {"frequency_cm-1": 338, "symmetry": "A1", "area_percent_of_strongest": null, "kinetic_energy_and_motion": "O 51%, Mg 35%"}, {"frequency_cm-1": 346, "symmetry": "B2", "area_percent_of_strongest": null, "kinetic_energy_and_motion": "Mg 72%, O 25%; stretches Mg–O"}, {"frequency_cm-1": 350, "symmetry": "A1", "area_percent_of_strongest": null, "kinetic_energy_and_motion": "O 69%, Mg 25%; stretches Mg–O"}, {"frequency_cm-1": 359, "symmetry": "B1", "area_percent_of_strongest": null, "kinetic_energy_and_motion": "O 53%, Mg 33%; stretches Mg–O"}, {"frequency_cm-1": 367, "symmetry": "A2", "area_percent_of_strongest": null, "kinetic_energy_and_motion": "Mg 50%, O 41%"}, {"frequency_cm-1": 385, "symmetry": "B2", "area_percent_of_strongest": null, "kinetic_energy_and_motion": "Mg 53%, O 36%; stretches Mg–O"}, {"frequency_cm-1": 388, "symmetry": "A1", "area_percent_of_strongest": null, "kinetic_energy_and_motion": "Mg 58%, O 21%, Sn 20%"}, {"frequency_cm-1": 405, "symmetry": "A1", "area_percent_of_strongest": null, "kinetic_energy_and_motion": "Mg 52%, O 46%; stretches Mg–O"}, {"frequency_cm-1": 412, "symmetry": "B2", "area_percent_of_strongest": null, "kinetic_energy_and_motion": "O 85%"}, {"frequency_cm-1": 420, "symmetry": "B1", "area_percent_of_strongest": null, "kinetic_energy_and_motion": "Mg 63%, O 29%; stretches Mg–O"}, {"frequency_cm-1": 434, "symmetry": "A2", "area_percent_of_strongest": null, "kinetic_energy_and_motion": "O 89%; stretches Mg–O"}, {"frequency_cm-1": 435, "symmetry": "B1", "area_percent_of_strongest": null, "kinetic_energy_and_motion": "O 83%; stretches Mg–O and Sn–O"}, {"frequency_cm-1": 451, "symmetry": "B2", "area_percent_of_strongest": null, "kinetic_energy_and_motion": "O 52%, Mg 41%; stretches Mg–O"}, {"frequency_cm-1": 453, "symmetry": "A2", "area_percent_of_strongest": null, "kinetic_energy_and_motion": "O 80%; stretches Mg–O and Sn–O"}, {"frequency_cm-1": 459, "symmetry": "A1", "area_percent_of_strongest": null, "kinetic_energy_and_motion": "O 86%; stretches Mg–O"}, {"frequency_cm-1": 460, "symmetry": "A1", "area_percent_of_strongest": null, "kinetic_energy_and_motion": "O 85%; stretches Mg–O"}, {"frequency_cm-1": 465, "symmetry": "A1", "area_percent_of_strongest": null, "kinetic_energy_and_motion": "O 87%; stretches Mg–O"}, {"frequency_cm-1": 469, "symmetry": "B1", "area_percent_of_strongest": null, "kinetic_energy_and_motion": "O 81%, Mg 17%; stretches Mg–O"}, {"frequency_cm-1": 476, "symmetry": "B2", "area_percent_of_strongest": null, "kinetic_energy_and_motion": "O 87%; stretches Mg–O"}, {"frequency_cm-1": 487, "symmetry": "B2", "area_percent_of_strongest": null, "kinetic_energy_and_motion": "O 86%; stretches Mg–O"}, {"frequency_cm-1": 497, "symmetry": "A2", "area_percent_of_strongest": null, "kinetic_energy_and_motion": "O 94%; stretches Sn–O"}, {"frequency_cm-1": 511, "symmetry": "B1", "area_percent_of_strongest": null, "kinetic_energy_and_motion": "O 95%; stretches Sn–O"}, {"frequency_cm-1": 515, "symmetry": "B2", "area_percent_of_strongest": null, "kinetic_energy_and_motion": "O 88%; stretches Mg–O"}, {"frequency_cm-1": 516, "symmetry": "A2", "area_percent_of_strongest": null, "kinetic_energy_and_motion": "O 91%; stretches Mg–O"}, {"frequency_cm-1": 523, "symmetry": "B1", "area_percent_of_strongest": null, "kinetic_energy_and_motion": "O 87%; stretches Mg–O and Sn–O"}, {"frequency_cm-1": 534, "symmetry": "A1", "area_percent_of_strongest": null, "kinetic_energy_and_motion": "O 99%; stretches Sn–O"}, {"frequency_cm-1": 537, "symmetry": "A2", "area_percent_of_strongest": null, "kinetic_energy_and_motion": "O 97%; stretches Mg–O and Sn–O"}, {"frequency_cm-1": 561, "symmetry": "B2", "area_percent_of_strongest": null, "kinetic_energy_and_motion": "O 95%; stretches Mg–O"}, {"frequency_cm-1": 568, "symmetry": "A2", "area_percent_of_strongest": null, "kinetic_energy_and_motion": "O 91%; stretches Sn–O"}, {"frequency_cm-1": 575, "symmetry": "A1", "area_percent_of_strongest": null, "kinetic_energy_and_motion": "O 86%; stretches Mg–O"}, {"frequency_cm-1": 577, "symmetry": "B2", "area_percent_of_strongest": null, "kinetic_energy_and_motion": "O 93%; stretches Sn–O"}, {"frequency_cm-1": 590, "symmetry": "B1", "area_percent_of_strongest": null, "kinetic_energy_and_motion": "O 96%; stretches Sn–O"}, {"frequency_cm-1": 619, "symmetry": "A1", "area_percent_of_strongest": null, "kinetic_energy_and_motion": "O 95%; stretches Sn–O"}, {"frequency_cm-1": 620, "symmetry": "B1", "area_percent_of_strongest": null, "kinetic_energy_and_motion": "O 94%; stretches Sn–O"}, {"frequency_cm-1": 639, "symmetry": "A2", "area_percent_of_strongest": null, "kinetic_energy_and_motion": "O 96%; stretches Sn–O"}, {"frequency_cm-1": 646, "symmetry": "A1", "area_percent_of_strongest": null, "kinetic_energy_and_motion": "O 90%; stretches Sn–O"}, {"frequency_cm-1": 656, "symmetry": "B2", "area_percent_of_strongest": null, "kinetic_energy_and_motion": "O 95%; stretches Sn–O"}, {"frequency_cm-1": 688, "symmetry": "B1", "area_percent_of_strongest": null, "kinetic_energy_and_motion": "O 84%, Mg 16%; stretches Sn–O and Mg–O"}, {"frequency_cm-1": 707, "symmetry": "B2", "area_percent_of_strongest": null, "kinetic_energy_and_motion": "O 99%; stretches Sn–O"}, {"frequency_cm-1": 709, "symmetry": "A2", "area_percent_of_strongest": null, "kinetic_energy_and_motion": "O 99%; stretches Sn–O"}], "optical_modes_by_where_symmetry_allows_them": {"Raman": "17A2", "Raman and infrared": "18A1 + 16B1 + 18B2"}, "mean_electronic_permittivity": 3.6}, "structure": {"cell": {"a": 18.393, "b": 5.312, "c": 5.421}, "sites": [["Mg", "4a", 0, 0.2394, 0], ["Mg", "8b", 0.2002, 0.2651, 0.0958], ["Sn", "8b", 0.1054, 0.2523, 0.5374], ["O", "4a", 0, 0.1225, 0.625], ["O", "8b", 0.077, 0.411, 0.2026], ["O", "8b", 0.1371, 0.0691, 0.8491], ["O", "8b", 0.2075, 0.3806, 0.4626]], "relaxed_in": "r²SCAN", "starting_structure": "a calculated one from the Alexandria database"}, "ground_state": {"method": "r²SCAN", "program": "dft", "energy_above_hull_meV_per_atom": 70, "magnetic_order": "none"}, "notes_on_the_results": {"notes": ["By the unsettled areas, the line of largest area above 50 cm⁻¹, at 646 cm⁻¹ and of symmetry A1, has an efficiency of 64.4 × 10⁻⁹ per cm and steradian, and 27% of the area of all the transverse lines above 50 cm⁻¹. Together, they have 235 × 10⁻⁹ per cm and steradian.", "The line at 309 cm⁻¹ is 69% as strong as the strongest, so the calculation's error could make them change places.", "No strongest line or area counts as a value, since the structure is unstable as calculated.", "In the vibration at 646 cm⁻¹, with the largest move of an atom taken as 0.1 Å, the first-order changes of length include −0.03 to +0.08 Å for Mg–O (2.00 to 2.13 Å long, and changing most at 2.00) and −0.11 to +0.01 Å for Sn–O (2.04 to 2.11 Å long, and changing most at 2.04).", "For the three strongest lines by the unsettled areas, the sites with at least 15% of the kinetic energy are: O4 (79%) in the A1 line at 646 cm⁻¹; Mg2 (50%) in the A1 line at 309 cm⁻¹; Sn (31%), Mg2 (21%) and O3 (21%) in the A1 line at 88 cm⁻¹. An element's sites are numbered in the structure's order.", "An imaginary frequency means that in r²SCAN the crystal would distort along that vibration. Moving the atoms along the vibration at 88i cm⁻¹ would lower the space group to Cc.", "Polar modes are given at their transverse frequencies, with only the Raman area that is scattered within about 15 cm⁻¹ of those. Their longitudinal and oblique waves scatter at other frequencies, up to 742 cm⁻¹, and are left out of the lines, the total and the shares.", "Its harmonic spectrum, by frozen waves, has a mode of 88i cm⁻¹ at Γ, so the crystal may distort at 0 K, and all of this is for the undistorted structure."]}, "run_times": {"this_property": ["r²SCAN DFPT Γ-point phonons, permittivity and Born charges with their ground state (24 atoms, 36 k-points, further k-points of its own for the field's response): 57 s on 16 vCPUs (AMD EPYC).", "r²SCAN DFPT Raman tensors and χ⁽²⁾ with their ground state (24 atoms, 3×3×3 k-mesh, 5×5×5 k-mesh for the density and further k-points of its own for the field's response): 3.0 min on 16 vCPUs (AMD EPYC).", "Together these used 63 vCPU-minutes."]}}